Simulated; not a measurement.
{"formula": "Na5InSe4", "space_group": "P2_1/m", "property": "Bader charges", "method": {"name": "r²SCAN+rVV10, with Bader's analysis of the density", "program": "our DFT code", "known_error": "In our tests on over 100 crystals, our DFT code's and VASP's mean charges of an element differed by 0.01 e in the median, and by about 0.3 e at most, in perchlorates, where our DFT code's match a calculation with all the electrons."}, "notes": ["Sites are numbered by element in the order of the structure's list, and are given only where an element's atoms differ by 0.05 e or more.", "A Bader charge is not an oxidation state: in a salt it's usually smaller, and in an alloy it also counts how the atoms share the space.", "Our own script averages the atoms' charges, and gives any maximum of the density on a bond between two like atoms of a non-metal or metalloid to those atoms.", "The remaining notes are on the crystal's structure and ground state.", "The gap in r²SCAN+rVV10 is typically 20 to 30% too narrow, by our tests."], "structure": {"cell": {"a": 6.956, "b": 9.152, "c": 8.061, "beta": 90.58}, "sites": [["Na", "2a", 0, 0, 0], ["Na", "2e", 0.0191, 0.25, 0.4811], ["Na", "2e", 0.3348, 0.25, 0.8373], ["Na", "4f", 0.3463, 0.5169, 0.3347], ["In", "2e", 0.6382, 0.25, 0.1739], ["Se", "2e", 0.2636, 0.25, 0.1779], ["Se", "2e", 0.7665, 0.25, 0.8721], ["Se", "4f", 0.2286, 0.5183, 0.6727]], "relaxed_in": "r²SCAN+rVV10", "starting_structure": "a calculated one from the Open Quantum Materials Database"}, "values": {"mean_charges_e": {"Na": 0.84, "In": 1.09, "Se": -1.32}, "charges_of_unlike_sites_e": {"Se1": -1.29, "Se2": -1.32, "Se3": -1.34}, "mean_basin_volumes_Å3": {"Na": 10.2, "In": 21.2, "Se": 46.0}}, "ground_state": {"method": "r²SCAN+rVV10", "program": "our DFT code", "energy_above_hull_meV_per_atom": 0, "magnetic_order": "none"}, "run_times": {"this_property": ["Our DFT code, r²SCAN+rVV10 single point with Bader charges (20 atoms, 72 k-points): 21 s on 16 vCPUs (Intel Xeon)."]}}